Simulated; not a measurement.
{"formula": "CaPtGe2", "space_group": "Cmcm", "property": "Seebeck coefficient against doping and temperature", "of": {"carriers": "electrons"}, "method": {"name": "Boltzmann equation at a constant relaxation time, on HSE06's bands with spin–orbit coupling, as our own script fitted them to its levels and r²SCAN's", "program": "The DFT code and BoltzTraP2 26.3.1", "known_error": "In our tests on five undoped semimetals at 300 K, it had the wrong sign in two, and missed the measured coefficients by 8 to 79 μV/K, while it gave another, Fe₂VAl, a false gap of about 1 eV. In later tests with the DFT code on ScAs and WSi₂, whose bands overlap by over 1 eV, it had the right signs, and missed their small coefficients by up to 7 μV/K. Our only test on a doped crystal whose bands overlap by over 0.1 eV in r²SCAN was Cu₃SbSe₄, which is really a semiconductor, and there it missed measured coefficients by up to 370 μV/K."}, "notes": ["Each mass is that of one parabolic band with as many electrons and the same conductivity or Seebeck coefficient. Those are of the electrons alone, and count the undoped crystal's own among them. The Seebeck mass is null where no such band was found.", "The values without an axis are for grains of all orientations side by side.", "While one sign of carrier conducts, the coefficient depends on how the relaxation time changes with energy, and not on its length. The second set of values has scattering in proportion to the density of states, which in doped crystals missed measurements by more, nearly always falling short, and sometimes had the wrong sign. Among undoped semimetals it had the measured sign in CoSi, NbP, NbAs, TaAs and ScAs, but on r²SCAN's bands not in Fe₂VAl.", "Doping only moves the Fermi level in the static crystal's bands, which is crude at 10²¹ per cm³. Phonon drag and polarons are left out, and whether the crystal can be so doped or so heated isn't calculated."], "caution": "Some of these results are doubtful; see the notes after them.", "structure": {"cell": {"a": 4.446, "b": 15.975, "c": 8.866}, "sites": [["Ca", "4a", 0, 0, 0], ["Ca", "4c", 0, 0.2012, 0.25], ["Pt", "8f", 0, 0.3511, 0.4993], ["Ge", "4c", 0, 0.4211, 0.25], ["Ge", "4c", 0, 0.5738, 0.25], ["Ge", "8f", 0, 0.1967, 0.6017]], "relaxed_in": "r²SCAN", "starting_structure": "a calculated one from the Open Quantum Materials Database"}, "values": {"seebeck_coefficient_microvolt_per_K": null}, "ground_state": {"method": "r²SCAN", "program": "dft", "energy_above_hull_meV_per_atom": 0, "magnetic_order": "none"}, "notes_on_the_results": {"notes": ["The interpolation misses further points by about 13 meV, which is more than our check allows. So the figures are only a guide, and aren't counted as this crystal's values.", "The bands are r²SCAN's, corrected by a fit to HSE06's own levels at 48 k-points. Near the edges the fit misses a point that is left out of it by about 13 meV, on average.", "The bands have an overlap of 2.17 eV, against an overlap of 1.84 eV in r²SCAN with spin–orbit coupling. A narrow gap or an overlap can change much with the method, and these results with it. HSE06 was made self-consistent on a thin k-mesh, which can widen a narrow gap by about 0.05 eV.", "Within 0.3 eV of their bottom, the conduction bands have minima at a point near k = (0.43, 1, 0.17) (4 valleys). Here k is in the reciprocal axes of the conventional cell. Valleys with a barrier of under 15 meV between them count as one.", "BoltzTraP2 interpolated the bands from 733 k-points that symmetry leaves distinct, and misses further points in and around the overlap by about 13 meV.", "If the real crystal has a gap, even HSE06 may leave it too narrow or closed, since the structure was relaxed without one, which can move the bonds that set it.", "The undoped crystal's own electrons and holes change the coefficient by 10 μV/K or more up to 10²⁰ per cm³ at 300 K, up to 10²¹ at 600 K and up to 10²¹ at 900 K, and the second set's often at heavier doping and lower temperature too. Those values hang on the overlap, and on giving electrons and holes the same relaxation time.", "The undoped values hang on the overlap, and the coefficient above all on the assumption that electrons and holes have the same relaxation time.", "The highest power factor is sought among the dopings of 10¹⁷ to 10²¹ per cm³ that give the coefficient the carriers' own sign, and leave the Fermi level within 0.5 eV of the overlap. At 300, 600 and 900 K it is still rising at one of those limits. At 300, 600 and 900 K its coefficient is under 100 μV/K in size, so the carriers' own conduction of heat would leave a poor thermoelectric."]}, "run_times": {"this_property": ["r²SCAN+SOC single point with band energies, 16 runs (16 atoms, 162 k-points): from 33 s (bands at 6 k-points) to 1.7 min (bands at 65 k-points) on 16 vCPUs (AMD EPYC), summing to 20 min.", "Gaussian-process model of a hybrid's correction to the bands, 4 runs: 1 to 2 s each on 4 vCPUs (AMD EPYC), summing to 7 s.", "HSE06+SOC single point with band energies, 6 runs (16 atoms, 12 k-points, light settings): from 63 s (bands at 6 k-points) to 87 s (bands at 9 k-points) on 32 vCPUs (AMD EPYC), summing to 7.2 min.", "BoltzTraP2, band interpolation and Boltzmann transport (16 atoms, 18 bands, 733 irreducible k-points): 18 s on 4 vCPUs (AMD EPYC).", "BoltzTraP2, band interpolation and search for valleys (16 atoms, 18 bands, 733 irreducible k-points): 12 s on 4 vCPUs (AMD EPYC).", "Together these used 9.3 vCPU-hours."]}}